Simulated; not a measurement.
{"formula": "NaPdAlF6", "space_group": "P-31c", "property": "Bader charges", "method": {"name": "r²SCAN, with Bader's analysis of the density", "program": "our DFT code", "known_error": "In our tests on over 100 crystals, our DFT code's and VASP's mean charges of an element differed by 0.01 e in the median, and by about 0.3 e at most, in perchlorates, where our DFT code's match a calculation with all the electrons."}, "notes": ["A Bader charge is not an oxidation state: in a salt it's usually smaller, and in an alloy it also counts how the atoms share the space.", "Our own script averages the atoms' charges, and gives any maximum of the density on a bond between two like atoms of a non-metal or metalloid to those atoms.", "The remaining notes are on the crystal's structure and ground state.", "r²SCAN can choose the wrong magnetic order, or give one to a crystal that really has none."], "caution": "The crystal's structure or ground state is in some doubt; see the notes after the results.", "structure": {"cell": {"a": 5.323, "c": 9.26}, "sites": [["Na", "2b", 0, 0, 0], ["Pd", "2c", "1/3", "2/3", 0.25], ["Al", "2d", "2/3", "1/3", 0.25], ["F", "12i", 0.0514, 0.385, 0.6394]], "relaxed_in": "r²SCAN", "starting_structure": "a calculated one from the Alexandria database"}, "values": {"mean_charges_e": {"Na": 0.92, "Pd": 1.32, "Al": 2.63, "F": -0.81}, "mean_basin_volumes_Å3": {"Na": 8.4, "Pd": 15.6, "Al": 3.0, "F": 14.4}}, "ground_state": {"method": "r²SCAN", "program": "our DFT code", "energy_above_hull_meV_per_atom": 28, "magnetic_order": "ferromagnetic", "kind_of_order_is_decided_in_this_method": false}, "notes_on_the_results": {"notes": ["The remaining notes are on the crystal's structure and ground state.", "The magnetic order is undecided, since the lowest states are too close to rank with confidence.", "Without a U, the gap in r²SCAN of a compound with moments on an open d shell can be several times too narrow."]}, "run_times": {"this_property": ["Our DFT code, r²SCAN single point with Bader charges (18 atoms, 196 k-points, spin-polarised): 23 s on 16 vCPUs (Intel Xeon)."]}}